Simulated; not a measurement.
{"formula": "SrCuAg", "space_group": "P-6m2", "property": "Bader charges", "method": {"name": "r²SCAN, with Bader's analysis of the density", "program": "our DFT code", "known_error": "In our tests on over 100 crystals, our DFT code's and VASP's mean charges of an element differed by 0.01 e in the median, and by about 0.3 e at most, in perchlorates, where our DFT code's match a calculation with all the electrons."}, "notes": ["A Bader charge is not an oxidation state: in a salt it's usually smaller, and in an alloy it also counts how the atoms share the space.", "Our own script averages the atoms' charges, and gives any maximum of the density on a bond between two like atoms of a non-metal or metalloid to those atoms.", "Electrons between the atoms, as in an electride, count as an atom's unless the density has a maximum there."], "values": {"mean_charges_e": {"Sr": 1.38, "Cu": -0.55, "Ag": -0.82}, "mean_basin_volumes_Å3": {"Sr": 20.2, "Cu": 23.7, "Ag": 29.2}}, "structure": {"cell": {"a": 4.499, "c": 4.174}, "sites": [["Sr", "1a", 0, 0, 0], ["Cu", "1d", "1/3", "2/3", 0.5], ["Ag", "1f", "2/3", "1/3", 0.5]], "relaxed_in": "r²SCAN", "starting_structure": "a calculated one from the Alexandria database"}, "ground_state": {"method": "r²SCAN", "program": "our DFT code", "energy_above_hull_meV_per_atom": 62, "magnetic_order": "none"}, "run_times": {"this_property": ["Our DFT code, r²SCAN single point with Bader charges (3 atoms, 3,600 k-points): 22 s on 4 vCPUs (AMD EPYC)."]}}